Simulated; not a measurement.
{"formula": "CsTlRhF6", "space_group": "P312", "property": "orbital make-up of the electronic states", "method": {"name": "r²SCAN, with Löwdin's projections of the states", "program": "our DFT code", "known_error": "In our tests on 61 crystals, our DFT code and VASP agreed within 0.05 eV on a centre and 1 point on a share nine times in ten, but another choice of orbitals often changes a share by 10 to 60% of itself, and typically moves a centre by 0.1 eV, or by 0.3 for an early metal's d and 0.7 for a metal's p."}, "notes": ["Our DFT code projects the states on free atoms' orbitals, made orthogonal by Löwdin's method, and our own script averages over energy, so counts and shares are approximate.", "A shell's centre is the mean energy of the middle 80% of its filled states, over all its element's atoms, and its marks are the means around their 10% and 90% points. Its count includes its share of the bonds, so a formally empty shell has one too.", "What a shell has below the lowest energy that is counted, as in the 2s bands of N, O and F, is left out, so its count can be short.", "Energies are from the valence-band top, and states are counted down to −12 eV, or −17 for Cs 5p and Tl 6s. A shell may have gaps between its marks, so its centre is a mean and needn't be a level. Weight in a distant band can pull a mark far out, and the centre too.", "The shares of the highest filled and the lowest empty state are means over any states that are degenerate with them. Those within 0.3 eV can differ, since a flatter band nearby can outweigh that state.", "The rest of the states lies in shells that aren't named, such as most elements' outer s, or in no orbital, as between the atoms. Most metals' empty p shells aren't projected on, so their neighbours' counts and shares take in part of that weight.", "The empty d shell of Cs isn't projected on, so the other atoms' shares take in part of that weight.", "These states are calculated without spin–orbit coupling, which would split Cs 5p and Tl 6p.", "The remaining notes are on the crystal's structure and ground state.", "The magnetic orders were compared without spin–orbit coupling, which is strong on Rh, and can change which is lowest.", "r²SCAN can choose the wrong magnetic order, or give one to a crystal that really has none."], "caution": "The crystal's structure or ground state is in some doubt; see the notes after the results.", "structure": {"cell": {"a": 6.274, "c": 5.856}, "sites": [["Cs", "1a", 0, 0, 0], ["Tl", "1d", "1/3", "2/3", 0.5], ["Rh", "1f", "2/3", "1/3", 0.5], ["F", "6l", 0.4126, 0.0786, 0.6866]], "relaxed_in": "r²SCAN", "starting_structure": "a calculated one from the Alexandria database"}, "values": {"filled_shells": {"Cs 5p": {"electrons_per_atom": 6.0, "centre_eV": -6.52, "lower_mark_eV": -6.8, "upper_mark_eV": -5.2}, "Tl 6s": {"electrons_per_atom": 1.8, "centre_eV": -2.76, "lower_mark_eV": -5.9, "upper_mark_eV": -0.6}, "Tl 6p": {"electrons_per_atom": 0.4, "centre_eV": -4.16, "lower_mark_eV": -6.3, "upper_mark_eV": -1.5}, "Rh 4d": {"electrons_per_atom": 6.8, "centre_eV": -2.8, "lower_mark_eV": -6.1, "upper_mark_eV": 0.0}, "F 2p": {"electrons_per_atom": 5.6, "centre_eV": -3.9, "lower_mark_eV": -5.8, "upper_mark_eV": -2.2}}, "shares_within_0.3_eV_of_the_valence_band_top_percent": {"Rh 4d": 58, "F 2p": 33, "Tl 6s": 6, "Tl 6p": 1, "the rest": 2}, "shares_within_0.3_eV_of_the_conduction_band_bottom_percent": {"Rh 4d": 46, "F 2p": 38, "Tl 6s": 14, "the rest": 3}, "shares_of_the_highest_filled_state_percent": {"Rh 4d": 68, "F 2p": 30, "Tl 6p": 1, "the rest": 1}, "shares_of_the_lowest_empty_state_percent": {"Rh 4d": 49, "F 2p": 36, "Tl 6s": 10, "the rest": 4}}, "ground_state": {"method": "r²SCAN", "program": "our DFT code", "energy_above_hull_meV_per_atom": 60, "magnetic_order": "antiferromagnetic", "kind_of_order_is_decided_in_this_method": false}, "notes_on_the_results": {"notes": ["The highest energy at which Cs 5p holds most of the states is −6.52 eV, and the next band begins 0.25 eV above that.", "The remaining notes are on the crystal's structure and ground state.", "The magnetic order is undecided, since the lowest states are too close to rank with confidence.", "The gap depends on the order: in r²SCAN and on the same k-points, another state, with a net moment of 1.0 μB per formula unit, has a gap that is 0.08 eV narrower.", "Without a U, the gap in r²SCAN of a compound with moments on an open d shell can be several times too narrow."]}, "run_times": {"this_property": ["Our DFT code, r²SCAN single point with density of states (18 atoms, 108 k-points, 500-point k-mesh for the density of states, spin-polarised): 1.7 min on 16 vCPUs (Intel Xeon)."]}}